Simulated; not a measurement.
{"property": "hyperfine couplings of a paramagnetic defect, as ESR and ENDOR would see them", "host": "wurtzite ZnO", "formula": "ZnO", "defect": "Mn on a site of Zn", "symbol": "Mn_Zn", "charge": 0, "spin_S": "5/2", "method": "Every coupling is calculated by DFT, and not measured, in the plane-wave PAW program VASP 6.6.1 (a patched build), with the tensors as in Szász, Hornos, Marsman and Gali (Phys. Rev. B 88, 075202). Each is under its method's name: the screened hybrid HSE06; DD-PBE0, an unscreened hybrid with a share of 1/ε∞ = 0.229 of exact exchange (with ε∞ from r²SCAN in our DFT code); the meta-GGA r²SCAN; or the GGA PBEsol. With less exact exchange a trapped carrier tends to spread further. The cell has 140 sites, on r²SCAN's lattice from our DFT code, with one mean-value k-point, a cutoff of 400 eV and the PAW files Mn_pv, O and Zn_GW. The starting structure and the spin came from an earlier search over sites, shapes and spins, in r²SCAN and HSE06 in our DFT code. HSE06 relaxed it at that spin, aiming at forces under 0.05 eV/Å. Each method was then made self-consistent at that one structure and spin, from HSE06's orbitals. To show the one k-point's error, which is probably smaller in the hybrids, PBEsol was also run on a 2×2×2 Monkhorst–Pack mesh. The contact term includes VASP's perturbative term for the core's polarisation at Mn and O, which VASP finds with a GGA's potential in every method. It leaves out the frozen core's polarisation at Zn. No zero-field splitting is given, since this method can't give one for spins on heavier atoms or on separate anions. The calculation is scalar-relativistic, with no spin–orbit coupling, and so has no g shift and no orbital term. It has no vibrations either. Nuclear spins, moments and abundances are from EasySpin's table, after Stone (IAEA INDC(NDS)-0658 and 0650). For Zn the quadrupole moment is from Stone's later table (INDC(NDS)-0833).", "lab_check": "For transition-metal guests' own nuclei, the method missed its check against 28 measured couplings: HSE06's median error in a coupling's size was 39%, with 8 within 30%. DD-PBE0's was 39%, r²SCAN's 51% and PBEsol's 48%. Even the 16 d³ and d⁵ ions of V to Fe, which have little orbital moment, were all too small in size in HSE06, by 30 to 57%. The 5 d⁷ and d⁸ ions of Co, Ni and Cu, whose orbital term is left out, were all too large, by 15 to 216%. For nuclei other than transition-metal guests' own, the method passed its check against 73 measured couplings of 45 centres: HSE06's median error in a coupling's size was 7%, with 65 within 30%. DD-PBE0's was 7%, r²SCAN's 10% and PBEsol's 19%. HSE06's median error in 16 measured quadrupole couplings' sizes was 8%, and 58 of 71 centres had the point group of their source's model. Signs weren't checked, and many of the measured values were read from abstracts or from others' tables. Another 8 measured centres have no finished calculation. This centre was among the measured ones, and HSE06's error in size was -39% for the coupling of Mn that it puts at 138 MHz.", "known_error": "In tests in HSE06 on a few centres, the largest coupling of the atom with the most spin changed by up to 7% in a cell twice as large (5 centres, in SiC, AlN, Si₃N₄ and HfO₂), by up to 3% with a higher cutoff and finer grids (9 centres), and by under 1% when relaxed further (10). In the first two of those tests, weaker couplings changed by up to 11% and 6%. All of those were at the Γ point. For five more centres in smaller cells of InGaZnO₄, In₂O₃ and ZnO, three of them at a mean-value point, the higher cutoff and finer grids changed none by over 4%. In narrower gaps the spin reaches further, and the errors are larger: for Se⁺ in Si, in PBEsol, 512 sites on a mesh changed the nearest Si's coupling by about 20%, and a weaker one by over a factor of two. Each PAW file was tested on a few small radicals or free ions, against all-electron X2C in PySCF in the same functional, with the coupling's operator by our own code. Each isotope below has VASP's error in a for the worst test with s-like spin, and for the worst with pure p or d spin, whose a comes from polarisation alone, where there was such a test. Those errors are percentages of the all-electron HSE06 value, and a positive one lies on the side away from zero. With p or d spin, much of r²SCAN's and PBEsol's difference from HSE06 in a is this error in the core's treatment, so b and the atoms' spins compare the functionals more fairly. The field gradients weren't tested in that way. Quadrupole couplings of B, Zn, Ga, Ge and In may be somewhat off. Searching 47 defects again, with three times the random moves, found a state that was over 0.1 eV lower at 5 of their 154 stable charges (3%), all in oxides.", "definitions": "Couplings are for H = S·A·I, with the state's whole spin S, and include the sign of the isotope's magnetic moment. The isotropic part a is the contact term. The axial part b is half of the dipolar principal value of largest size, so an axial tensor has a + 2b along its axis and a − b across it. At g = 2, 28.0 MHz splits a line by 1 mT. Vzz is the electric field gradient's principal value of largest size, and η is |Vxx − Vyy|/|Vzz|. In the methods other than HSE06, b and Vzz are from the principal values whose axes lie nearest to HSE06's. An atom's spin is the net spin, in electrons, of all the space that is nearer to it than to any other atom, so a vacancy's is shared among its neighbours. The parts by angular momentum are those within its PAW sphere, which misses much of a diffuse orbital and can take in some of a neighbour's. Places are in Å from the defect's middle. They and the axes are in the Cartesian frame of the primitive cell below. A small v is a vacancy.", "notes": ["Spin lies in the d shell of Mn. Except in high-spin d⁵ and octahedral d³, the missing orbital term can change its couplings by up to a factor of three, or even their sign."], "structure_in_HSE06": {"in_words": "One Mn lies on a 4-fold site of Zn, with 4 O at 2.03 to 2.04 Å.", "atoms_as_element_x_y_z_spin": ["Mn 0.00 0.00 0.00 4.63", "O -1.67 0.97 -0.64 0.08", "O 0.00 -1.93 -0.64 0.08", "O 1.67 0.97 -0.64 0.08", "O 0.00 0.00 2.04 0.07"]}, "spin_on_all_atoms_by_element": {"HSE06": {"Mn": 4.63, "O": 0.32, "Zn": 0.05}, "DD-PBE0": {"Mn": 4.62, "O": 0.33, "Zn": 0.05}, "r²SCAN": {"Mn": 4.56, "O": 0.37, "Zn": 0.07}, "PBEsol": {"Mn": 4.45, "O": 0.43, "Zn": 0.12}, "PBEsol on the mesh": {"Mn": 4.45, "O": 0.44, "Zn": 0.12}}, "isotopes": {"⁵⁵Mn": {"I": "5/2", "γ/2π_MHz/T": 10.529, "Q_barn": 0.33, "natural_abundance_percent": 100.0, "tests_on_radicals": {"with pure d spin": {"all_electron_a_in_HSE06_MHz": -291, "VASP's_error_percent": {"HSE06": -9, "r²SCAN": 13, "PBEsol": 0}}}}, "¹⁷O": {"I": "5/2", "γ/2π_MHz/T": -5.774, "Q_barn": -0.0256, "natural_abundance_percent": 0.038, "tests_on_radicals": {"with s-like spin": {"all_electron_a_in_HSE06_MHz": -275, "VASP's_error_percent": {"HSE06": 3, "r²SCAN": 15, "PBEsol": 6}}, "with pure p spin": {"all_electron_a_in_HSE06_MHz": -58.8, "VASP's_error_percent": {"HSE06": 5, "r²SCAN": 69, "PBEsol": 19}}, "VASP's_error_in_b_in_HSE06_percent": 2}}, "⁶⁷Zn": {"I": "5/2", "γ/2π_MHz/T": 2.669, "Q_barn": 0.122, "natural_abundance_percent": 4.1, "tests_on_radicals": {"with s-like spin": {"all_electron_a_in_HSE06_MHz": 577, "VASP's_error_percent": {"HSE06": -2, "r²SCAN": -1, "PBEsol": 0}}, "VASP's_error_in_b_in_HSE06_percent": 3}}}, "about_the_shells": "No symmetry was imposed on the runs. The approximate point group has those of the crystal's operations that keep the nearby atoms within 0.07 Å (0.2 Å in a flexible network, if its bonds match), and the main spins and their couplings within 15%, in HSE06 or on a mesh if one was run. Spins and tensors are averaged over it, since the supercell and its k-point often have less symmetry than the defect. Where they split like nuclei by more than that, the group found is too low. A shell is the nuclei of one element that lie about as far from the defect's middle and whose principal values match within about 5% of the largest, by symmetry or by chance. Its values are their mean, and its place, neighbours and axis are those of one of them. Only the defect's own atoms, those with the most spin and the most strongly coupled are given, and none that lies nearly as close to the defect's image in the next cell. The values are for one frozen structure, whose spin can be gathered on fewer atoms than ESR finds. A real centre that hops or tunnels between like distortions shows their average, and one on another of the host's sites may differ.", "approximate_point_group": "C3v", "shells": [{"nucleus": "⁵⁵Mn", "count": 1, "role": "the defect's own and the one with the most spin in HSE06", "place_Å": "0.00 0.00 0.00", "neighbours": "4 O at 2.03 to 2.04 Å", "spin_on_each_atom": {"HSE06": 4.629, "DD-PBE0": 4.619, "r²SCAN": 4.561, "PBEsol": 4.451, "PBEsol on the mesh": 4.446}, "spin_in_its_sphere_in_HSE06": {"s": 0.023, "p": 0.051, "d": 4.429}, "isotropic_a_MHz": {"HSE06": -138, "DD-PBE0": -137, "r²SCAN": -107, "PBEsol": -110, "PBEsol on the mesh": -109}, "core's_part_of_a_in_HSE06_MHz": -232, "axial_b_MHz": {"HSE06": -0.05, "DD-PBE0": -0.04, "r²SCAN": 0.01, "PBEsol": 0.12, "PBEsol on the mesh": 0.22}, "principal_values_in_HSE06_MHz": [-138, -138, -138], "quadrupole_coupling_eQVzz/h_MHz": {"HSE06": 4.39, "DD-PBE0": 4.36, "r²SCAN": 4.42, "PBEsol": 3.81, "PBEsol on the mesh": 3.38}, "η_in_HSE06": 0.0}, {"nucleus": "¹⁷O", "count": 1, "place_Å": "0.00 0.00 2.04", "from_the_nearest_atom_with_the_most_spin_Å": 2.04, "neighbours": "3 Zn at 1.96 to 1.97 Å and 1 Mn at 2.04 Å", "spin_on_each_atom": {"HSE06": 0.075, "DD-PBE0": 0.076, "r²SCAN": 0.083, "PBEsol": 0.092, "PBEsol on the mesh": 0.093}, "spin_in_its_sphere_in_HSE06": {"s": 0.004, "p": 0.034}, "isotropic_a_MHz": {"HSE06": -6.63, "DD-PBE0": -6.65, "r²SCAN": -9.01, "PBEsol": -7.32, "PBEsol on the mesh": -7.39}, "core's_part_of_a_in_HSE06_MHz": 1.22, "axial_b_MHz": {"HSE06": -0.62, "DD-PBE0": -0.62, "r²SCAN": -0.64, "PBEsol": -0.64, "PBEsol on the mesh": -0.66}, "principal_values_in_HSE06_MHz": [-7.86, -6.01, -6.01], "axis_of_b_in_HSE06": "0.00 0.00 1.00", "quadrupole_coupling_eQVzz/h_MHz": {"HSE06": 1.45, "DD-PBE0": 1.45, "r²SCAN": 1.41, "PBEsol": 1.29, "PBEsol on the mesh": 1.29}, "η_in_HSE06": 0.0}, {"nucleus": "¹⁷O", "count": 3, "place_Å": "0.00 -1.93 -0.64", "from_the_nearest_atom_with_the_most_spin_Å": 2.03, "neighbours": "3 Zn at 1.96 to 1.97 Å and 1 Mn at 2.03 Å", "spin_on_each_atom": {"HSE06": 0.075, "DD-PBE0": 0.077, "r²SCAN": 0.084, "PBEsol": 0.093, "PBEsol on the mesh": 0.093}, "spin_in_its_sphere_in_HSE06": {"s": 0.003, "p": 0.036}, "isotropic_a_MHz": {"HSE06": -6.19, "DD-PBE0": -6.2, "r²SCAN": -8.52, "PBEsol": -6.57, "PBEsol on the mesh": -6.58}, "core's_part_of_a_in_HSE06_MHz": 1.27, "axial_b_MHz": {"HSE06": -0.59, "DD-PBE0": -0.59, "r²SCAN": -0.62, "PBEsol": -0.62, "PBEsol on the mesh": -0.61}, "principal_values_in_HSE06_MHz": [-7.37, -5.67, -5.53], "axis_of_b_in_HSE06": "0.00 0.95 0.32", "quadrupole_coupling_eQVzz/h_MHz": {"HSE06": 1.39, "DD-PBE0": 1.39, "r²SCAN": 1.34, "PBEsol": 1.2, "PBEsol on the mesh": 1.19}, "η_in_HSE06": 0.09}, {"nucleus": "¹⁷O", "count": 1, "place_Å": "0.00 0.00 -3.21", "from_the_nearest_atom_with_the_most_spin_Å": 3.21, "neighbours": "4 Zn at 1.97 to 1.99 Å", "spin_on_each_atom": {"HSE06": 0.005, "DD-PBE0": 0.005, "r²SCAN": 0.005, "PBEsol": 0.007, "PBEsol on the mesh": 0.007}, "spin_in_its_sphere_in_HSE06": {"p": 0.002}, "isotropic_a_MHz": {"HSE06": -0.59, "DD-PBE0": -0.61, "r²SCAN": -0.76, "PBEsol": -0.96, "PBEsol on the mesh": -1.03}, "core's_part_of_a_in_HSE06_MHz": 0.05, "axial_b_MHz": {"HSE06": -0.39, "DD-PBE0": -0.39, "r²SCAN": -0.4, "PBEsol": -0.39, "PBEsol on the mesh": -0.39}, "principal_values_in_HSE06_MHz": [-1.37, -0.2, -0.2], "axis_of_b_in_HSE06": "0.00 0.00 1.00", "quadrupole_coupling_eQVzz/h_MHz": {"HSE06": 0.12, "DD-PBE0": 0.13, "r²SCAN": 0.14, "PBEsol": 0.17, "PBEsol on the mesh": 0.16}}, {"nucleus": "⁶⁷Zn", "count": 9, "place_Å": "0.01 -1.88 2.63", "from_the_nearest_atom_with_the_most_spin_Å": 3.23, "neighbours": "4 O at 1.97 to 1.98 Å", "spin_on_each_atom": {"HSE06": 0.004, "DD-PBE0": 0.004, "r²SCAN": 0.005, "PBEsol": 0.008, "PBEsol on the mesh": 0.008}, "spin_in_its_sphere_in_HSE06": {"s": 0.001, "p": 0.001, "d": 0.002}, "isotropic_a_MHz": {"HSE06": 0.59, "DD-PBE0": 0.63, "r²SCAN": 0.96, "PBEsol": 1.46, "PBEsol on the mesh": 1.48}, "axial_b_MHz": {"HSE06": 0.14, "DD-PBE0": 0.14, "r²SCAN": 0.14, "PBEsol": 0.14, "PBEsol on the mesh": 0.14}, "principal_values_in_HSE06_MHz": [0.86, 0.54, 0.37], "axis_of_b_in_HSE06": "0.00 -0.70 0.72", "quadrupole_coupling_eQVzz/h_MHz": {"HSE06": 1.69, "DD-PBE0": 1.68, "r²SCAN": 1.6, "PBEsol": 1.51, "PBEsol on the mesh": 1.52}, "η_in_HSE06": 0.5}, {"nucleus": "⁶⁷Zn", "count": 3, "place_Å": "1.63 0.94 -2.61", "from_the_nearest_atom_with_the_most_spin_Å": 3.22, "neighbours": "4 O at 1.97 to 1.98 Å", "spin_on_each_atom": {"HSE06": 0.003, "DD-PBE0": 0.003, "r²SCAN": 0.004, "PBEsol": 0.006, "PBEsol on the mesh": 0.006}, "spin_in_its_sphere_in_HSE06": {"d": 0.001}, "isotropic_a_MHz": {"HSE06": 0.42, "DD-PBE0": 0.45, "r²SCAN": 0.69, "PBEsol": 1.05, "PBEsol on the mesh": 1.06}, "axial_b_MHz": {"HSE06": 0.13, "DD-PBE0": 0.13, "r²SCAN": 0.12, "PBEsol": 0.13, "PBEsol on the mesh": 0.13}, "principal_values_in_HSE06_MHz": [0.68, 0.36, 0.22], "axis_of_b_in_HSE06": "-0.37 -0.21 0.90", "quadrupole_coupling_eQVzz/h_MHz": {"HSE06": 1.71, "DD-PBE0": 1.72, "r²SCAN": 1.79, "PBEsol": 1.98, "PBEsol on the mesh": 2.02}, "η_in_HSE06": 0.61}, {"nucleus": "¹⁷O", "count": 9, "place_Å": "1.63 0.94 4.61", "from_the_nearest_atom_with_the_most_spin_Å": 4.97, "neighbours": "4 Zn at 1.97 to 1.98 Å", "spin_on_each_atom": {"HSE06": 0.001, "DD-PBE0": 0.001, "r²SCAN": 0.002, "PBEsol": 0.003, "PBEsol on the mesh": 0.003}, "spin_in_its_sphere_in_HSE06": {"p": 0.001}, "isotropic_a_MHz": {"HSE06": -0.41, "DD-PBE0": -0.43, "r²SCAN": -0.7, "PBEsol": -1.09, "PBEsol on the mesh": -1.11}, "core's_part_of_a_in_HSE06_MHz": 0.02, "axial_b_MHz": {"HSE06": -0.11, "DD-PBE0": -0.11, "r²SCAN": -0.11, "PBEsol": -0.11, "PBEsol on the mesh": -0.11}, "principal_values_in_HSE06_MHz": [-0.62, -0.31, -0.29], "axis_of_b_in_HSE06": "0.38 0.22 0.90", "quadrupole_coupling_eQVzz/h_MHz": {"HSE06": -0.11, "DD-PBE0": -0.11, "r²SCAN": -0.11, "PBEsol": -0.1, "PBEsol on the mesh": -0.1}}], "agreement_between_methods": {"about": "Each is against HSE06. The overlap is 1 − Σ|s − s′|/Σ(|s| + |s′|) over all atoms, and is 1 where their spins are the same. The counts and the mean are over the shells above that have a principal value of 5 MHz or more in HSE06, and the mean is of the changes' sizes, in the principal value whose axis lies nearest to that of HSE06's largest. DD-PBE0 has nearly HSE06's share of exact exchange in this host, so their agreement is little test.", "DD-PBE0": {"overlap_of_the_atoms'_spins": 1.0, "shells_with_the_same_sign_of_a": "3 of 3", "same_strongest_shell": true, "mean_change_in_the_largest_principal_value_percent": 0}, "r²SCAN": {"overlap_of_the_atoms'_spins": 0.99, "shells_with_the_same_sign_of_a": "3 of 3", "same_strongest_shell": true, "mean_change_in_the_largest_principal_value_percent": 29}, "PBEsol": {"overlap_of_the_atoms'_spins": 0.96, "shells_with_the_same_sign_of_a": "3 of 3", "same_strongest_shell": true, "mean_change_in_the_largest_principal_value_percent": 12}}, "host_crystal": {"space_group": "P6_3mc", "primitive_cell_Å": ["3.2354 0.0000 0.0000", "-1.6177 2.8020 0.0000", "0.0000 0.0000 5.2115"], "supercell_matrix": [[2, 4, -1], [1, -3, -1], [-4, -3, -1]], "nearest_image_Å": 12.4}, "run_times": ["a rough start in PBEsol or PBEsol+U, an HSE06 relaxation, and the couplings in HSE06 and then in the three other methods, and in PBEsol on a mesh, in VASP (140 atoms): 14,653 s on 32 vCPUs (AMD EPYC)."]}